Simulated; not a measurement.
{"formula": "CaIn8Bi6", "space_group": "R-3", "property": "band gap", "method": {"name": "HSE06, without phonons or spin–orbit coupling, but for the values that name the coupling", "program": "dft", "known_error": "In our tests HSE06 closed several narrow gaps, of up to 0.3 eV, and an optical one of 0.75 eV. A zero can also be false where the real crystal has a lower symmetry."}, "values": {"band_gap_eV": 0.0, "band_gap_with_spin_orbit_eV": 0.0}, "structure": {"cell": {"a": 8.835, "c": 21.39}, "sites": [["Ca", "3a", 0, 0, 0], ["In", "6c", 0, 0, 0.3337], ["In", "18f", 0.0012, 0.3245, 0.1175], ["Bi", "18f", 0.0001, 0.341, 0.9277]], "relaxed_in": "r²SCAN+rVV10", "starting_structure": "a calculated one from the Alexandria database"}, "ground_state": {"method": "r²SCAN+rVV10", "program": "dft", "energy_above_hull_meV_per_atom": 69, "band_gap_eV": 0.0, "band_gap_with_spin_orbit_eV": 0.0, "magnetic_order": "none"}, "notes_on_the_results": {"notes": ["When HSE06 is made self-consistent with spin–orbit coupling, there is still no gap."]}, "run_times": {"this_property": ["HSE06 single point with band energies (15 atoms, 3×3×3 k-mesh, bands at 8 k-points): 37 s on 16 vCPUs (AMD EPYC).", "r²SCAN+SOC single point with band energies (15 atoms, 4×4×4 k-mesh, with a search for the band edges over many further k-points): 28 s on 16 vCPUs (AMD EPYC).", "HSE06+SOC single point with band energies (15 atoms, 3×3×3 k-mesh, bands at 3 k-points): 7.8 min on 16 vCPUs (AMD EPYC).", "r²SCAN single point (15 atoms, 3×3×3 k-mesh): 10 s on 4 vCPUs (AMD EPYC).", "r²SCAN single point (15 atoms, 6×6×6 k-mesh): 9 s on 16 vCPUs (AMD EPYC).", "r²SCAN single point with band energies (15 atoms, 98 k-points, bands at 88 k-points): 18 s on 16 vCPUs (AMD EPYC).", "Together these used 2.5 vCPU-hours."]}}